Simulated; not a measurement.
{"formula": "Sr2MnSnCl8", "space_group": "P2/m", "property": "altermagnetism and spin splitting", "method": {"name": "r²SCAN+U+rVV10 (U = 1.7 eV on Mn)", "program": "dft", "known_error": "Its classing of a given order agreed with a second analysis for all 137 antiferromagnets in our tests, so it is as sure as the calculated order and structure."}, "notes": ["These values belong to the calculated collinear order, which may well not be the real one, and another order would have others.", "In the calculated order, spins are opposed in all of the Mn–Mn pairs at 6.28 Å and in none at 6.48 Å. The real crystal's pattern can be another.", "The values leave out spin–orbit coupling.", "The remaining notes are on the crystal's structure and ground state.", "In our tests on five chlorides and bromides, the gap in r²SCAN with a U was up to 1.5 eV too narrow.", "r²SCAN+U+rVV10 can choose the wrong magnetic order, or give one to a crystal that really has none."], "caution": "The crystal's structure or ground state is in some doubt; see the notes after the results.", "values": {"is_altermagnet": false, "largest_spin_moment_within_a_sphere_μB": 4.52}, "structure": {"cell": {"a": 6.28, "b": 8.485, "c": 6.475, "beta": 90.43}, "sites": [["Sr", "2i", 0, 0.2407, 0], ["Mn", "1g", 0.5, 0, 0.5], ["Sn", "1h", 0.5, 0.5, 0.5], ["Cl", "2m", 0.2661, 0, 0.1753], ["Cl", "2n", 0.25, 0.5, 0.1429], ["Cl", "4o", 0.2721, 0.2266, 0.6419]], "relaxed_in": "r²SCAN+U+rVV10 (U = 1.7 eV on Mn)", "starting_structure": "a calculated one from the Alexandria database"}, "ground_state": {"method": "r²SCAN+U+rVV10", "program": "dft", "energy_above_hull_meV_per_atom": 78, "magnetic_order": "antiferromagnetic", "kind_of_order_is_decided_in_this_method": false}, "notes_on_the_results": {"notes": ["It isn't an altermagnet, since a translation takes one spin's atoms to the other's, which makes the two spins' bands the same at every k-point. None of the orders that were searched is one.", "The remaining notes are on the crystal's structure and ground state.", "The magnetic order is undecided, since the lowest states are too close to rank with confidence."]}}